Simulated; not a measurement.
{"formula": "Mg4Te3Se", "space_group": "R3m", "property": "refractive index and optical absorption", "method": {"name": "r²SCAN+rVV10 by independent particles, moved to HSE06's gap, without excitons, local fields, phonons or spin–orbit coupling", "program": "dft", "known_error": "In our tests on 54 crystals with direct gaps over 1.2 eV, it missed the refractive index measured below the gap by 3% on average, while Abbe numbers were about a quarter too high, and absorption near the edge was often only half the measured."}, "notes": ["If p, d or f levels of Te form a band edge, spin–orbit coupling mixes them, which can shrink the spread between polarisations.", "The onsets share the error of HSE06's gap. In our tests on 150 semiconductors to which it gave 1 to 4 eV, HSE06 missed the measured gap by 0.3 eV on average, and was up to about 1 eV too narrow in ionic ones.", "The remaining notes are on the crystal's structure and ground state.", "The gap in r²SCAN+rVV10 is typically 20 to 30% too narrow, by our tests.", "With spin–orbit coupling a gap in r²SCAN+rVV10 is usually too narrow, so it needn't be nearer the real one than the gap without."], "caution": "Some of these results are doubtful; see the notes after them.", "structure": {"cell": {"a": 4.46, "c": 43.801}, "sites": [["Mg", "3a", 0, 0, 0], ["Mg", "3a", 0, 0, 0.247], ["Mg", "3a", 0, 0, 0.4941], ["Mg", "3a", 0, 0, 0.741], ["Te", "3a", 0, 0, 0.1835], ["Te", "3a", 0, 0, 0.4305], ["Te", "3a", 0, 0, 0.9364], ["Se", "3a", 0, 0, 0.6824]], "relaxed_in": "r²SCAN+rVV10", "starting_structure": "a calculated one from the Alexandria database"}, "values": {"refractive_index_at_long_wavelengths": 2.24, "electronic_permittivity": 5.01, "refractive_index_at_589_nm": 2.36, "refractive_index_at_589_nm_by_polarisation": {"across c": 2.36, "along c": 2.37}, "birefringence_at_long_wavelengths": 0.007, "birefringence_at_589_nm": 0.011, "abbe_number": 13, "onset_of_direct_absorption_at_1_per_μm_eV": 3.08, "onset_above_band_gap_eV": 0.24, "onset_of_direct_absorption_at_10_per_μm_eV": 4.26, "direct_absorption_at_589_nm_per_μm": 0, "efficiency_of_an_ideal_solar_cell_0.5_μm_thick_by_direct_absorption_percent": 4.5}, "ground_state": {"method": "r²SCAN+rVV10", "program": "dft", "energy_above_hull_meV_per_atom": 26, "magnetic_order": "none"}, "notes_on_the_results": {"notes": ["Every transition is moved up by 0.27 eV, which makes the least direct gap 2.84 eV, as in HSE06. That is also its band gap.", "The transition across r²SCAN+rVV10's least direct gap, at Γ, is allowed: its Kane energy 2|p|²/m is 2.67 eV, as a mean over polarisations (4.0 across c and 0.00 along c). That is summed over the 2 transitions within about 0.03 eV of the lowest.", "Some polarisation reaches 1 per μm at 2.93 eV, and at 3.13 eV all of them do, a spread of 0.20 eV. By axis, it is first reached at 2.93 eV across c and 3.13 eV along c.", "Up to 10 eV, the mean ε₂, smoothed, has peaks of 16 at 5.5 eV and 9.0 at 7.0 eV.", "Sunlight (AM1.5G) offers 2.8 mA/cm² above the band gap of 2.84 eV, of which a film 500 nm thick on a mirror, with no reflection at its front, absorbs 1.9. With only the radiative loss of a perfect absorber with that gap, a film's efficiency would be 4.5%.", "Spin–orbit coupling, which is left out, narrows the least direct gap by 0.29 eV, and may move the onsets by as much. The Abbe number would be lower, with the edge so near to blue light.", "The remaining notes are on the crystal's structure and ground state.", "Another structure of this formula, one from the Materials Project in space group P-4m2, lies 7 meV per atom below the crystal."]}, "run_times": {"this_property": ["HSE06 single point with band energies (8 atoms, 49 k-points, bands at 2 k-points): 25 s on 16 vCPUs (AMD EPYC).", "r²SCAN+rVV10 single point with independent-particle optics, 2 runs (8 atoms, 100 k-points): 35 s (1 k-point for the optics, 19 empty bands) and 3.0 min (45 empty bands) on 4 vCPUs (AMD EPYC).", "Together these used 21 vCPU-minutes."]}}